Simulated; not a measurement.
{"formula": "CsTmSiS4", "space_group": "P2_12_12_1", "property": "Bader charges", "method": {"name": "r²SCAN+rVV10, with Bader's analysis of the density", "program": "our DFT code", "known_error": "In our tests on ten compounds of lanthanides with 4f in the core, our DFT code's charge on the lanthanide was 0.03 to 0.08 e higher than VASP's, and no other element's differed by more."}, "notes": ["A Bader charge is not an oxidation state: in a salt it's usually smaller, and in an alloy it also counts how the atoms share the space.", "Our own script averages the atoms' charges, and gives any maximum of the density on a bond between two like atoms of a non-metal or metalloid to those atoms.", "The remaining notes are on the crystal's structure and ground state.", "Tm is calculated as trivalent, with its 4f electrons held in the core, so their moment and levels are left out. Its PAW file is pslibrary's, regenerated with an added f projector that was set by agreement with VASP.", "Tm's empty 4f level may really lie below the conduction band, and narrow the gap.", "The gap in r²SCAN+rVV10 is usually too narrow, unless a real 4f level lies inside it."], "values": {"mean_charges_e": {"Cs": 0.84, "Tm": 2.01, "Si": 2.71, "S": -1.39}, "mean_basin_volumes_Å3": {"Cs": 37.9, "Tm": 14.6, "Si": 5.3, "S": 30.9}}, "structure": {"cell": {"a": 6.25, "b": 6.625, "c": 17.516}, "sites": [["Cs", "4a", 0.0009, 0.0104, 0.0309], ["Tm", "4a", 0.2081, 0.5185, 0.7282], ["Si", "4a", 0.2099, 0.0211, 0.3321], ["S", "4a", 0.0578, 0.5158, 0.0958], ["S", "4a", 0.0632, 0.7458, 0.8523], ["S", "4a", 0.1011, 0.2454, 0.8431], ["S", "4a", 0.1039, 0.0787, 0.2194]], "relaxed_in": "r²SCAN+rVV10", "starting_structure": "a measured one from the Crystallography Open Database"}, "ground_state": {"method": "r²SCAN+rVV10", "program": "our DFT code", "energy_above_hull_meV_per_atom": 0, "magnetic_order_without_4f_moments": "none"}, "run_times": {"this_property": ["Our DFT code, r²SCAN+rVV10 single point with Bader charges (28 atoms, 60 k-points): 24 s on 16 vCPUs (AMD EPYC)."]}}